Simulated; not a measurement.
{"formula": "Hf2BiP", "space_group": "R3m", "property": "plasma frequency and Fermi velocity", "method": {"name": "r²SCAN", "program": "The DFT code and BoltzTraP2 26.3.1", "known_error": "In our tests on 28 metals, its plasma frequencies missed the measured ones by 13% in the median and were mostly too high, most of all in the magnets Fe and FeSn, at 1.7 and 2.6 times the measured."}, "notes": ["BoltzTraP2 interpolated the bands from 663 irreducible k-points. The sums over the Fermi surface are at 300 K, without spin–orbit coupling. The plasma frequency is Drude's, unscreened. All electrons are taken to have one mean free path λ, which isn't calculated. Correlations that make electrons heavier are left out."], "caution": "The crystal's structure or ground state is in some doubt; see the notes after the results.", "values": {"plasma_frequency_eV": 1.59, "rms_fermi_velocity_1e5_m_per_s": 4.83, "resistivity_times_mean_free_path_1e-16_ohm_m2": 99.6, "lowest_plasma_frequency_eV": 1.28, "highest_plasma_frequency_eV": 1.73, "resistivity_times_mean_free_path_along_best_axis_1e-16_ohm_m2": 87.5, "resistivity_times_mean_free_path_along_worst_axis_1e-16_ohm_m2": 138}, "structure": {"cell": {"a": 3.804, "c": 20.387}, "sites": [["Hf", "3a", 0, 0, 0], ["Hf", "3a", 0, 0, 0.2021], ["Bi", "3a", 0, 0, 0.4338], ["P", "3a", 0, 0, 0.6027]], "relaxed_in": "r²SCAN", "starting_structure": "a calculated one from the Alexandria database"}, "ground_state": {"method": "r²SCAN", "program": "dft", "energy_above_hull_meV_per_atom": 50, "magnetic_order": "none"}, "notes_on_the_results": {"notes": ["The plasma frequency is 1.73 eV in the ab plane and 1.28 along c, with a root mean square of 1.59. On their own k-mesh, these sums have 0.089 states per eV and atom at the Fermi level.", "The resistivity times λ is 87.5 × 10⁻¹⁶ Ω m² in the ab plane and 138 along c, with a harmonic mean of 99.6.", "The remaining notes are on the crystal's structure and ground state.", "The crystal lies 50 meV per atom above another structure of this formula, one built by analogy with a form of Hf₂SbP, in space group P6_3/mmc."]}, "run_times": {"this_property": ["r²SCAN single point with band energies, 4 runs (4 atoms, 500 k-points): from 20 s (bands at 98 k-points) to 29 s (bands at 320 k-points) on 4 vCPUs (Intel Xeon), summing to 1.7 min.", "r²SCAN single point with band energies (4 atoms, 500 k-points, bands at 663 k-points): 11 s on 16 vCPUs (Intel Xeon).", "BoltzTraP2, band interpolation and Boltzmann transport, 3 runs (4 atoms, 3 bands): from 3 s (290 irreducible k-points) to 6 s (663 irreducible k-points) on 4 vCPUs (Intel Xeon), summing to 13 s.", "Together these used 11 vCPU-minutes."]}}